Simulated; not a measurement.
{"material": "amorphous SiO₂/largely crystalline HfO₂ with an oxide layer of 75% Be and 25% Mg", "family": "dipole layers between amorphous silica and largely crystalline hafnia", "design": {"dopant": "Be", "codopant": "Mg", "share": 25}, "added_cations_1e14_per_cm2": {"Be": 5.44, "Mg": 1.81}, "method": "Learned potentials made this structure. NEP89 quenched the two films, and PET-MAD relaxed them, and then, with every mass set to 25 u, melted the middle of the stack at 5000 K, held it at 3200 K for 4.5 ps, cooled it to 1400 K in 9 ps and then to 100 K, and relaxed it. r²SCAN at 500 eV (PAW, Γ point, dipole correction) then relaxed it for up to 12 steps, towards 0.12 eV/Å. Atoms tagged 0 stayed where the potentials put them, and those tagged 2 moved as one body. The undoped stacks' and crystalline oxides' values were calculated beforehand in the DFT code, with the same PAW files. A threshold shift is the vacuum step of a blank, which is the same stack with a layer of HfO₂, less this stack's.", "check_against_measurements": "This method missed its check: for six elements, differences between mean shifts were 0.32 V off, where 0.25 was allowed and predicting no change gives 0.44. That supports a large change's direction, and not its size. The other quantities are unchecked. No measured shift was compared for Be.", "limits": "There is no silicon channel, gate metal or fixed charge, and the layer was put at the interface by hand. The potentials have no explicit long-range electrostatics. PET-MAD's energies favour large dipoles more than r²SCAN's do, so it probably exaggerates differences between layers. The slab's free faces can set its gap. The melt's height is fixed by an assumed volume for each oxide, which the added thickness mostly repeats.", "note": "This is one small glass. Its step scatters from glass to glass by 0.6 to 1.2 V, depending on the layer, so only the mean of many is a prediction. A state's shares are as the DFT code divides it among the atoms, and another division would give other shares.", "zero_of_the_shifts": "The blank only adds HfO₂ to HfO₂, which should shift nothing, yet its vacuum step lies 0.26 ± 0.05 V from that of the stack with no layer, for an unknown cause. So the zero of these shifts is unsure by about that much, and those from the blank were mostly more negative than the measured ones.", "threshold_shift_of_all_cells_V": {"mean": 0.016, "standard_error": 0.08, "cells": 127, "mean_from_the_stack_with_no_layer": 0.277}, "r2SCAN": {"vacuum_step_hafnia_less_silica_eV": -2.803, "slab_gap_eV": 2.681, "highest_filled_state_shares": {"Si": 0.03, "O": 0.94, "Hf": 0.0, "Be": 0.02, "Mg": 0.0}, "lowest_empty_state_shares": {"Si": 0.0, "O": 0.39, "Hf": 0.61, "Be": 0.0, "Mg": 0.0}, "threshold_shift_V": 1.555, "largest_force_left_eV_per_angstrom": 0.049, "dopants": {"Be": {"effective_coordination_number": 3.0, "oxygen_bond_angstrom": 1.557, "share_of_its_oxygens_on_Si": 0.62, "share_of_its_oxygens_on_Hf": 0.31}, "Mg": {"effective_coordination_number": 4.79, "oxygen_bond_angstrom": 2.056, "share_of_its_oxygens_on_Si": 0.22, "share_of_its_oxygens_on_Hf": 0.78}}, "Si_O_Si_bridges": 41, "oxygens_on_one_Si": 14, "O_O_bonds": 0}, "structure_from_the_learned_potentials": {"cell_angstrom": [10.5, 10.5, 28.0], "elements": "Si O O O O O O Si O Si O O Si O Si Si O O O O O O O Si O Si Si Si O Si O O Si O Si O O O Si Si O O O O O O Si Si O O O O O O Si Si O O O O O Si Si O O O O Si O Si O Si Hf O O Hf O O Hf Hf Hf O O Hf O O Hf O O O O O O Hf Hf O O Hf O O O O O O O O Hf O O Hf O O Hf Hf O O Hf O O O O O O Hf O Hf O O O Hf O O O Hf Hf Hf Hf O O O O O Hf Hf O O Be Be Mg O Be O O Be Be Be O Mg O O", "tags": "1110101010101110100110010101011000111110100101100001110011010011010000012111122211122211212122121112111211122212212212112221211112122121212122221111111111111111", "positions_angstrom": [[6.375, 4.191, 13.203], [0.66, 10.372, 12.307], [9.795, 4.214, 18.344], [4.388, 4.452, 6.296], [0.836, 7.71, 12.822], [7.135, 4.186, 6.229], [6.254, 2.671, 13.824], [8.097, 5.47, 6.604], [4.391, 0.663, 12.024], [2.338, 1.19, 6.04], [5.968, 1.055, 10.056], [5.652, 2.505, 7.673], [5.274, 7.931, 9.871], [7.914, 5.711, 10.56], [0.289, 3.308, 15.103], [0.326, 8.301, 8.665], [3.482, 8.977, 13.071], [5.387, 7.601, 8.273], [7.51, 8.94, 7.207], [2.551, 0.81, 13.892], [5.212, 4.486, 12.042], [2.685, 3.723, 8.008], [7.8, 0.941, 7.797], [1.245, 3.765, 11.162], [9.202, 10.196, 5.652], [4.41, 0.444, 10.417], [0.176, 9.542, 5.983], [3.999, 5.516, 11.65], [9.549, 5.746, 5.903], [1.186, 1.232, 13.083], [7.863, 4.122, 12.469], [5.148, 8.707, 6.012], [6.307, 1.23, 8.445], [0.181, 9.492, 7.597], [0.344, 8.832, 11.723], [8.202, 10.273, 10.134], [9.248, 8.065, 9.135], [4.495, 6.679, 10.594], [7.458, 4.772, 9.342], [5.132, 10.328, 6.268], [1.892, 5.748, 16.962], [1.743, 5.409, 6.068], [5.978, 4.854, 8.51], [2.624, 4.725, 11.204], [0.517, 6.892, 7.875], [3.388, 1.474, 9.68], [3.883, 0.006, 13.419], [0.481, 6.482, 6.301], [0.49, 7.967, 5.515], [2.345, 2.781, 5.582], [3.814, 0.568, 5.723], [4.407, 9.338, 10.125], [1.001, 8.658, 10.159], [10.376, 4.552, 11.455], [2.765, 4.144, 6.438], [6.256, 7.944, 6.943], [7.616, 3.231, 9.906], [3.663, 6.318, 13.041], [8.501, 5.274, 8.18], [1.534, 2.492, 12.153], [6.557, 0.323, 5.605], [7.849, 10.387, 6.536], [3.822, 7.65, 13.933], [9.248, 8.512, 11.66], [1.267, 0.123, 5.411], [1.142, 2.921, 9.744], [5.297, 0.058, 7.894], [2.272, 2.344, 8.753], [1.971, 1.234, 7.624], [5.749, 4.013, 7.119], [7.004, 6.656, 6.324], [8.326, 8.696, 10.301], [9.94, 2.209, 22.154], [1.396, 0.558, 18.725], [7.053, 3.919, 18.946], [0.63, 5.699, 18.519], [7.008, 0.418, 18.764], [3.542, 3.958, 22.581], [2.099, 7.457, 21.059], [4.69, 5.706, 22.147], [3.187, 3.997, 16.975], [1.864, 7.451, 18.939], [4.357, 9.212, 16.856], [9.938, 5.708, 22.163], [5.94, 5.707, 20.562], [5.982, 0.456, 22.528], [0.484, 2.396, 18.394], [4.572, 4.023, 18.493], [8.79, 7.46, 22.589], [4.46, 0.328, 18.901], [8.793, 0.465, 22.589], [6.851, 9.134, 16.609], [8.791, 3.957, 22.584], [4.689, 9.204, 22.153], [8.376, 7.598, 16.995], [0.689, 9.202, 20.577], [9.292, 3.703, 15.554], [8.169, 3.744, 17.174], [1.226, 2.97, 16.498], [0.733, 3.96, 22.527], [4.558, 5.843, 16.689], [6.237, 5.231, 14.411], [1.84, 3.916, 18.916], [3.217, 9.205, 20.765], [9.854, 7.262, 18.358], [0.245, 1.917, 14.244], [3.168, 7.49, 17.181], [8.469, 2.21, 20.765], [0.733, 0.458, 22.527], [7.355, 7.459, 21.056], [9.239, 1.848, 17.608], [3.542, 7.456, 22.58], [9.94, 9.208, 22.164], [5.834, 5.734, 18.417], [8.468, 9.211, 20.778], [3.214, 5.707, 20.764], [7.977, 0.476, 16.733], [0.696, 2.208, 20.572], [4.126, 3.867, 15.265], [7.135, 7.558, 18.841], [0.688, 5.711, 20.576], [3.22, 2.206, 20.771], [5.983, 3.963, 22.528], [5.432, 2.088, 18.529], [3.542, 0.455, 22.584], [5.686, 9.214, 18.477], [7.746, 1.561, 12.083], [3.866, 1.992, 17.059], [2.612, 7.395, 15.065], [7.356, 0.46, 21.061], [4.581, 7.408, 18.682], [8.467, 5.71, 20.774], [5.982, 7.453, 22.523], [0.796, 6.637, 14.472], [7.353, 3.96, 21.056], [0.496, 9.098, 18.422], [4.688, 2.207, 22.16], [9.747, 7.123, 15.574], [5.942, 2.213, 20.577], [7.438, 5.703, 17.05], [0.732, 7.459, 22.537], [5.943, 9.203, 20.57], [2.104, 3.956, 21.055], [2.105, 0.456, 21.056], [7.889, 0.808, 14.859], [6.632, 2.263, 16.837], [5.349, 9.225, 15.551], [7.407, 1.594, 13.611], [3.074, 0.202, 17.437], [9.353, 9.524, 17.319], [8.876, 4.993, 11.51], [5.163, 7.914, 14.743], [4.934, 0.128, 14.669], [7.402, 0.709, 10.905], [7.793, 2.934, 11.402], [5.032, 5.137, 15.302], [0.913, 4.65, 14.412], [5.102, 2.105, 15.3], [1.835, 9.104, 17.029], [6.774, 8.16, 10.451]]}, "structure_after_r2SCAN": {"cell_angstrom": [10.5, 10.5, 28.0], "elements": "Si O O O O O O Si O Si O O Si O Si Si O O O O O O O Si O Si Si Si O Si O O Si O Si O O O Si Si O O O O O O Si Si O O O O O O Si Si O O O O O Si Si O O O O Si O Si O Si Hf O O Hf O O Hf Hf Hf O O Hf O O Hf O O O O O O Hf Hf O O Hf O O O O O O O O Hf O O Hf O O Hf Hf O O Hf O O O O O O Hf O Hf O O O Hf O O O Hf Hf Hf Hf O O O O O Hf Hf O O Be Be Mg O Be O O Be Be Be O Mg O O", "tags": "1110101010101110100110010101011000111110100101100001110011010011010000012111122211122211212122121112111211122212212212112221211112122121212122221111111111111111", "positions_angstrom": [[6.268, 4.194, 13.051], [0.571, 10.369, 12.21], [9.448, 4.305, 18.02], [4.388, 4.452, 6.296], [0.741, 7.689, 12.774], [7.135, 4.186, 6.229], [6.081, 2.661, 13.616], [8.097, 5.47, 6.604], [4.291, 0.717, 11.961], [2.338, 1.19, 6.04], [5.963, 1.066, 10.054], [5.652, 2.505, 7.673], [5.244, 7.952, 9.848], [7.849, 5.741, 10.542], [0.0, 3.311, 14.852], [0.326, 8.301, 8.665], [3.31, 9.004, 12.882], [5.387, 7.601, 8.273], [7.51, 8.94, 7.207], [2.4, 0.816, 13.82], [5.145, 4.516, 11.879], [2.685, 3.723, 8.008], [7.8, 0.941, 7.797], [1.173, 3.768, 11.08], [9.202, 10.196, 5.652], [4.399, 0.468, 10.367], [0.176, 9.542, 5.983], [3.911, 5.524, 11.524], [9.549, 5.746, 5.903], [1.054, 1.236, 12.966], [7.796, 4.129, 12.419], [5.148, 8.707, 6.012], [6.307, 1.23, 8.445], [0.181, 9.492, 7.597], [0.276, 8.816, 11.673], [8.173, 10.248, 10.076], [9.239, 8.052, 9.121], [4.402, 6.724, 10.532], [7.45, 4.782, 9.323], [5.132, 10.328, 6.268], [1.498, 5.845, 16.597], [1.743, 5.409, 6.068], [5.978, 4.854, 8.51], [2.548, 4.723, 11.092], [0.517, 6.892, 7.875], [3.398, 1.519, 9.658], [3.719, 0.015, 13.289], [0.481, 6.482, 6.301], [0.49, 7.967, 5.515], [2.345, 2.781, 5.582], [3.814, 0.568, 5.723], [4.396, 9.365, 10.102], [0.989, 8.636, 10.154], [10.301, 4.545, 11.374], [2.765, 4.144, 6.438], [6.256, 7.944, 6.943], [7.64, 3.241, 9.868], [3.565, 6.287, 12.94], [8.501, 5.274, 8.18], [1.476, 2.513, 12.097], [6.557, 0.323, 5.605], [7.849, 10.387, 6.536], [3.66, 7.678, 13.736], [9.183, 8.503, 11.635], [1.267, 0.123, 5.411], [1.087, 2.89, 9.694], [5.297, 0.058, 7.894], [2.272, 2.344, 8.753], [1.971, 1.234, 7.624], [5.749, 4.013, 7.119], [7.004, 6.656, 6.324], [8.287, 8.675, 10.261], [9.554, 2.294, 21.856], [1.058, 0.632, 18.44], [6.694, 3.988, 18.646], [0.268, 5.784, 18.207], [6.653, 0.498, 18.521], [3.156, 4.043, 22.283], [1.713, 7.542, 20.761], [4.304, 5.791, 21.849], [2.857, 4.06, 16.658], [1.52, 7.512, 18.643], [4.031, 9.246, 16.58], [9.552, 5.793, 21.865], [5.554, 5.792, 20.264], [5.596, 0.541, 22.23], [0.14, 2.477, 18.12], [4.212, 4.095, 18.202], [8.404, 7.544, 22.291], [4.104, 0.404, 18.58], [8.407, 0.55, 22.291], [6.534, 9.206, 16.376], [8.405, 4.042, 22.286], [4.303, 9.289, 21.855], [8.067, 7.661, 16.733], [0.303, 9.287, 20.279], [8.991, 3.687, 15.279], [7.825, 3.821, 16.858], [0.914, 3.008, 16.256], [0.347, 4.045, 22.229], [4.231, 5.9, 16.413], [6.07, 5.176, 14.306], [1.485, 4.031, 18.623], [2.831, 9.29, 20.467], [9.5, 7.353, 18.13], [0.022, 1.894, 14.055], [2.855, 7.564, 16.928], [8.083, 2.295, 20.467], [0.347, 0.543, 22.229], [6.969, 7.544, 20.758], [8.89, 1.928, 17.398], [3.156, 7.541, 22.282], [9.554, 9.293, 21.866], [5.499, 5.802, 18.123], [8.082, 9.296, 20.48], [2.828, 5.792, 20.466], [7.671, 0.534, 16.522], [0.31, 2.292, 20.274], [3.817, 3.934, 14.961], [6.785, 7.633, 18.572], [0.302, 5.796, 20.278], [2.834, 2.29, 20.473], [5.597, 4.048, 22.23], [5.079, 2.168, 18.229], [3.156, 0.54, 22.286], [5.338, 9.285, 18.2], [7.762, 1.566, 12.004], [3.53, 2.08, 16.756], [2.451, 7.452, 14.859], [6.97, 0.545, 20.763], [4.246, 7.471, 18.428], [8.081, 5.795, 20.476], [5.596, 7.538, 22.225], [0.611, 6.613, 14.404], [6.967, 4.045, 20.758], [0.173, 9.176, 18.125], [4.302, 2.292, 21.862], [9.484, 7.11, 15.407], [5.556, 2.298, 20.279], [7.128, 5.785, 16.804], [0.346, 7.544, 22.239], [5.557, 9.288, 20.272], [1.718, 4.041, 20.757], [1.719, 0.541, 20.758], [7.714, 0.82, 14.67], [6.3, 2.32, 16.558], [5.145, 9.256, 15.337], [7.258, 1.62, 13.454], [2.739, 0.279, 17.082], [9.039, 9.587, 17.05], [8.818, 5.01, 11.456], [5.013, 7.945, 14.524], [4.77, 0.15, 14.525], [7.411, 0.705, 10.844], [7.808, 2.942, 11.347], [4.738, 5.192, 15.015], [0.661, 4.64, 14.191], [4.802, 2.176, 15.011], [1.497, 9.162, 16.728], [6.734, 8.157, 10.453]]}, "run_times": ["melt and quench of 2 cells with the learned potential PET-MAD, 64 runs (160 atoms): 1,995 to 9,053 s each on 4 vCPUs (AMD EPYC, Intel Xeon).", "r²SCAN relaxation, 128 runs (160 atoms): 138 to 1,126 s each on 16 vCPUs (AMD EPYC, Intel Xeon).", "HSE06 single point, 4 runs (160 atoms): 583 to 738 s each on 16 vCPUs (Intel Xeon)."]}